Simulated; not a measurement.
{"formula": "Ag3Sn", "space_group": "P-6m2", "property": "Mössbauer parameters", "of": {"nucleus": "119Sn"}, "method": {"name": "r²SCAN", "program": "dft", "known_error": "In our tests its isomer shifts missed 27 measured ones by 0.12 mm/s on average, and its splittings were typically a quarter off, and too large for tin(II)."}, "notes": ["The parameters are for atoms at rest. Velocities are for the γ ray of 23.87 keV. The splitting has the sign of eQVzz, for the excited level's tabulated quadrupole moment Q of −132 mb (Stone, IAEA, INDC(NDS)-0833, 2021).", "The isomer shift is against CaSnO₃ or SnO₂, from the density at the nucleus by a straight line that is fitted to the measured shifts of 27 sites. How well it ranks similar crystals hasn't been tested.", "Spin–orbit coupling is left out, which can move the gradients at and beside Sn. In our tests it moved some heavy elements' by next to nothing, and Bi's in Bi₂Se₃ by over half.", "The remaining notes are on the crystal's structure and ground state.", "r²SCAN puts grey tin, the reference for Sn, about 0.1 eV per atom too far below white tin, the metal (against the real difference in Mehl et al., arXiv:2010.07168). So a metal's formation energy can be about 0.1 eV too high for each Sn atom, as our fit to measured intermetallics also finds, with a wide scatter. That changes its energy above the hull only where elemental Sn is a competing phase."], "caution": "The crystal's structure or ground state is in some doubt; see the notes after the results.", "structure": {"cell": {"a": 3.083, "c": 9.501}, "sites": [["Ag", "1a", 0, 0, 0], ["Ag", "2h", "1/3", "2/3", 0.2367], ["Sn", "1b", 0, 0, 0.5]], "relaxed_in": "r²SCAN", "starting_structure": "a calculated one from the Alexandria database"}, "values": {"sites": {"Sn": {"isomer_shift_mm_per_s": 2.57, "quadrupole_splitting_mm_per_s": 0.46, "Vzz_1e21_V_per_m2": -5.51, "asymmetry": 0, "Vzz_axis": "along c"}}}, "ground_state": {"method": "r²SCAN", "program": "dft", "energy_above_hull_meV_per_atom": 129, "magnetic_order": "none"}, "notes_on_the_results": {"notes": ["At Sn, a coarser mesh of k-points changes the quadrupole splitting by 0.05 mm/s.", "By Löwdin's projections, Sn's valence shell holds 1.61 s and 2.74 p electrons, of which the p orbital along the axis of Vzz holds 1.13 electrons, and the two across it 0.81 each on average. These counts move charge from anions to cations, so they compare only between sites with like neighbours, and to about 0.03 electron. In our tests such counts followed large changes of a gradient, but not always those of about 10%. In a few test crystals an s electron was worth about +3.6 mm/s of shift, and a p electron −0.4.", "The remaining notes are on the crystal's structure and ground state.", "Another structure of this formula, one built by analogy in space group Cmcm, lies 110 meV per atom below the crystal.", "Another structure of this formula, a measured one (COD 9011118) in space group Pmmn, lies 108 meV per atom below the crystal."]}, "run_times": {"this_property": ["r²SCAN single point with electric field gradients (4 atoms, 15,552 k-points): 15 s on 16 vCPUs (AMD EPYC).", "r²SCAN single point with electric field gradients (4 atoms, 6,084 k-points): 16 s on 4 vCPUs (AMD EPYC).", "r²SCAN single point (4 atoms, 3,388 k-points): 14 s on 4 vCPUs (AMD EPYC).", "Together these used 6.0 vCPU-minutes."]}}